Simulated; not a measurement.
{"formula": "MnCo2GaC", "space_group": "P4/mmm", "property": "magnetocrystalline anisotropy and orbital moments", "method": {"name": "r²SCAN with spin–orbit coupling, in the projected form, by second variation, summed by tetrahedra, without the spins' canting", "program": "dft", "known_error": "On 20 ferromagnetic metals in our tests, given their measured structures and orders, it had the measured easy direction for 16 and the anisotropy constant within a factor of two for 10, but another order can reverse its sign. r²SCAN has no unique form for spins that can tilt. On 60 random magnets with small cells, in the DFT code but with smearing, older PAW data and coarser k-meshes, the spin–orbit part in its multicollinear form, which we trust less, differed from the projected form's by a median of 21%, and had the other sign for 6."}, "notes": ["The anisotropy is for 0 K, and includes the dipolar energy. We haven't tested the orbital moments against measurements.", "The remaining notes are on the crystal's structure and ground state.", "r²SCAN puts the magnetic metals Cr, Fe and Co too low in energy beside many of their compounds, so one that has been made can seem unstable, most of all where that element is among its competing phases.", "r²SCAN can give a metal moments that are too large, or that the real one lacks, and can choose the wrong order."], "caution": "The crystal's structure or ground state is in some doubt; see the notes after the results.", "structure": {"cell": {"a": 3.795, "c": 3.848}, "sites": [["Mn", "1a", 0, 0, 0], ["Co", "2e", 0, 0.5, 0.5], ["Ga", "1c", 0.5, 0.5, 0], ["C", "1b", 0, 0, 0.5]], "relaxed_in": "r²SCAN", "starting_structure": "a calculated one from the Alexandria database"}, "values": {"anisotropy_constant_MJ_per_m3": 0.12, "anisotropy_energy_meV_per_magnetic_atom": 0.014, "easy_axis": "[4 4 −1]", "hard_axis": "[0.13 0.13 1]", "direction_is_clear_of_the_k_point_error": true, "orbital_moments_μB": {"spins along [4 4 −1]": {"Mn": 0.014, "Co": 0.05}, "spins along [1 −1 0]": {"Mn": 0.013, "Co": 0.061}}}, "ground_state": {"method": "r²SCAN", "program": "dft", "energy_above_hull_meV_per_atom": 160, "magnetic_order": "antiferromagnetic", "kind_of_order_is_decided_in_this_method": false}, "notes_on_the_results": {"notes": ["In the calculated order, spins are opposed in half of the Co–Co pairs at 2.68 Å and in half of the Co–Mn pairs at 2.70 Å. The real crystal's pattern can be another.", "Spin–orbit coupling is added to the collinear state by second variation. In r²SCAN the spin moments within atomic spheres are Mn ±2.47, Co ±1.33 μB. The magnetic atoms are taken to be those of Mn and Co.", "The easiest direction is [4 4 −1]. Spins along [1 −1 0] cost 0.0139 meV per magnetic atom more, and along [0.13 0.13 1], the hardest, 0.0247. The barrier between the first two is K = 0.121 MJ/m³, to within about 0.048 from the k-points and how they are summed. The order has less symmetry than the crystal, and these directions are for one of its domains.", "In meV per magnetic atom, the energy along [1 −1 0] less that along [4 4 −1] is made of +0.0287 from spin–orbit coupling in second variation with smearing, +0.0110 from removing the smearing and −0.0257 from the dipolar fields between the atoms (without a sample's shape). Half the change in each element's spin–orbit energy is Mn −0.0172, Co +0.0505, Ga −0.0039, C −0.0001. That splits what two elements cause together equally between them, and would add up to the first part if second order were exact.", "Orbital moments are means over a site's atoms, projected on orthogonalised (Löwdin) atomic orbitals, in second variation, and positive where parallel to the atom's spin.", "The dipolar part is summed over the spin density of the run without spin–orbit coupling. It leaves out each atom's field on itself, taking an atom to be all the points that lie nearest to it. With touching spheres as the atoms, it would be −0.0244 meV per magnetic atom, in place of −0.0257.", "In its projected form, r²SCAN sees the spin density only along the direction that is being tested, so a tilt of the spins away from that direction has no exchange field. Symmetry lets the spins cant when they lie along some of these directions. The projected form leaves out the energy of that canting, which can exceed the whole anisotropy, and reverse its sign.", "The finest k-mesh has 2,744 points. The directions' energies are summed on it by tetrahedra, which have no smearing but converge more slowly with the k-mesh. The density, the spin and orbital moments and the elements' shares have a Gaussian smearing of 0.1 eV. The PAW data and the cutoff, of 561 eV, are the defaults of the DFT code.", "The remaining notes are on the crystal's structure and ground state.", "In its magnetic order, a distortion strains the crystal by up to 2.3%, which is averaged out in the structure that is given."]}, "run_times": {"this_property": ["r²SCAN single point (10 atoms, 7×7×7 k-mesh, spin-polarised): 81 s on 4 vCPUs (Intel Xeon).", "NumPy and SciPy, dipolar sum over the spin density: 11 s on 4 vCPUs (Intel Xeon).", "r²SCAN single point with force-theorem magnetic anisotropy, continued from the converged state (10 atoms, 7×7×7 k-mesh, 14×14×14 k-mesh for the non-self-consistent bands, spin-polarised): 18 min on 4 vCPUs (Intel Xeon).", "Together these used 77 vCPU-minutes."]}}